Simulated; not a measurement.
{"formula": "Rb2WBr4F2", "space_group": "C2/m", "property": "magnetic ground state among collinear orders", "method": {"name": "r²SCAN+U+rVV10 (U = 3 eV on W)", "program": "dft", "known_error": "On oxides and halides with a U in our tests, it told rightly whether a magnet has a net moment or is an antiferromagnet in 158 of 184, missed measured ordered moments by 0.3 μB on average, and gave an order to 10 of 11 that really have none. Its competing phases and elements may have used any of our builds. Put on one zero, their energies agreed within 0.13 meV per atom in nine of ten, but about one magnetic run in fifty ended in another state."}, "notes": ["The moments are spins alone, and a site's is that within a sphere whose radius is about 0.4 of its atom's shortest bond. That holds only a third to three quarters of a 4d or 5d ion's spin.", "The values with spin–orbit coupling rest on a further run, with no atom moved and the spins started along c. All the others leave it out.", "The magnetic orders were compared without spin–orbit coupling, which is strong on W, and can change which is lowest."], "caution": "Some of these results are doubtful; see the notes after them.", "values": {"magnetic_order": "antiferromagnetic", "kind_of_order_is_decided_in_this_method": true, "net_moment_μB_per_formula_unit": 0.0, "site_moments_μB": {"W": [0.87, -0.87]}, "with_spin_orbit": {"sizes_of_spin_moments_μB": {"W": 0.85}}, "without_it_on_the_same_k_points": {"sizes_of_spin_moments_μB": {"W": 0.87}}, "list_of_orders": [{"order": "the ground state's order (spins opposed in all of the W–W pairs at 5.85 Å and half at 6.89 Å)", "energy_meV_per_magnetic_atom": -2.8}, {"order": "spins opposed in none of the W–W pairs at 5.85 Å and half at 6.89 Å", "energy_meV_per_magnetic_atom": -2.4}, {"order": "spins opposed in all of the W–W pairs at 5.85 Å and none at 6.89 Å", "energy_meV_per_magnetic_atom": -0.3}, {"order": "spins opposed in all of the W–W pairs at 5.85 Å and all at 6.89 Å", "energy_meV_per_magnetic_atom": -0.2}, {"order": "parallel spins", "energy_meV_per_magnetic_atom": 0}]}, "structure": {"cell": {"a": 11.61, "b": 7.417, "c": 5.847, "beta": 102.91}, "sites": [["Rb", "4i", 0.3296, 0, 0.6693], ["W", "2a", 0, 0, 0], ["Br", "8j", 0.0982, 0.2474, 0.8023], ["F", "4i", 0.1364, 0, 0.2624]], "relaxed_in": "r²SCAN+U+rVV10 (U = 3 eV on W)", "starting_structure": "a calculated one from the Alexandria database"}, "ground_state": {"method": "r²SCAN+U+rVV10", "program": "dft", "energy_above_hull_meV_per_atom": 22}, "notes_on_the_results": {"notes": ["By their coarse meshes of k-points, the list's energies can be several meV off.", "Spins are opposed in all of the W–W pairs at 5.85 Å and in half at 6.89 Å. The spins form alternating (1 1 −1) layers, 4.5 Å apart.", "This is the lowest state found from 11 collinear starts. The list's distances and energies, per W, are from rougher runs with fewer k-points, on the structure relaxed from parallel spins. With the full k-points, and relaxed only where that promised a gain, this state lies 2.7 meV per W below parallel spins. Relaxing this order promised next to no gain, so its structure is the one to which the parallel start relaxed. The list leaves out further states, from 0.0 up.", "The electrons with a U may settle in several states, and this is the lowest that a search found in this cell.", "The gap in r²SCAN+U+rVV10 may be too narrow, but a U on Mo or W can also open a gap in a crystal that is really a metal."]}}